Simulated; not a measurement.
{"what": "The least recoil energy that knocks H off a surface, as in sputtering and in the ion step of plasma atomic layer etching", "surface": "bare Si(100), with buckled dimers (p(2×2)), then modified (added HBr: 8 in the cell, or 6.8 per nm²)", "kick": "It's given to the H atom, along the outward normal.", "series": "Other records change the material, its ending, the modifier, its coverage, the kicked atoms or the angle.", "method": "Born–Oppenheimer molecular dynamics in plane-wave PAW DFT, with r²SCAN in VASP, a cutoff of 400 eV and no dipole correction. It has a shifted 2×2 mesh, Gaussian smearing of 0.08 eV, whose free energy it follows, and the PAW files Br, H and Si.", "search": "The kicked atoms are given one common velocity, and the rest start still, at 0 K. Velocity Verlet moves them on VASP's forces, with no thermostat and a time step that keeps each move under about 0.1 Å. As bonds stretch, the electrons are solved again from spin-polarised starts, and a lower state is taken. A trial near the threshold then goes back to about where that state became the lower. The energy that it still gains is added to the outward motion of the kicked atoms and their ligands. A trial ends once the leading atom has turned back, or has come clear, with whatever it carries, by 2.5 Å more than the covalent radii's sum and at least 4 Å, or by 0.8 Å less once it's over the whole slab and pulled by under 0.2 eV/Å. One that does neither in 1.6 ps or 700 steps, or that nears the slab's next image, counts as not leaving. One that is clear counts as leaving if it has energy to spare. That is its kinetic energy along the normal, less the binding that remains and the numerical drift of the total energy, of which a hot molecule, or one with atoms that weren't kicked, is charged only its rise's share. The binding comes from the slab and the fragment calculated apart, each neutral and as it stands. Kicks are tried until one that takes it off and one that doesn't lie within 6%. That assumes that a stronger kick never does less, which can fail where the atom runs into others or can take them with it. Where that seemed likely, a weaker kick was tried too.", "limits": "This is one site and one direction, and counts only the first flight. What leaves is taken to be neutral, and the electrons stay in their lowest state that was found. Their total spin is free to change, which a real flight may be too quick for, and would then cost more. There are no vibrations, which would spread the threshold, and no spin–orbit coupling, which would lower it for a heavy open-shell atom. It isn't the ion energy at which sputtering begins, since an ion passes on only part of its energy, and that has to be turned outwards.", "check_against_measurements": "Three thresholds in r²SCAN were checked against electron-beam damage. A threshold's largest part is the energy to free an atom, which was checked by 24 elements' cohesive energies, without zero-point or spin–orbit terms. In r²SCAN those are a mean of 0.36 eV (6%) off, and the differences between elements 0.51 eV (25%), of which 94% have the right sign. The three thresholds meet the marks that were set beforehand, but those differences miss theirs, of 20%, so a comparison between elemental solids is rough. Its bonds to other elements weren't checked.", "slab": "Br₈H₂₄Si₅₆, over 118 Å². The slab was cut from the bulk crystal, with 7 atomic layers and an H-capped back. The lowest 2 layers and their H are held. Of the surface before its modification: The p(2×2) buckling stands in for the real face's closely related c(4×2). The modified layer is the lowest, in r²SCAN+rVV10 in our DFT code, of those that learned potentials proposed after 16,917 trial structures. A plasma leaves a layer that is less ordered, and often thicker. Its lattice is r²SCAN+rVV10's, from our DFT code. Its free atoms were relaxed in r²SCAN in VASP, to a largest force of 0.03 eV/Å.", "threshold_in_r²SCAN": {"eV": 3.95, "between_eV": [3.869, 4.032], "found": "as the middle of those two kicks, to within 2.1%", "the_H_leaves_just_above_it_as": "H", "ratio_to_the_frozen_removal_energy": 1.09}, "the_kicked_atoms": {"about": "In r²SCAN, before the kick. Bonds are judged by distance, up to 1.25 times the covalent radii's sum, but none is counted between a compound's cations, and only one for an H on a non-metal. Bader's charges scatter by about 0.1 e between like atoms, and divide a bond between the host's own atoms unreliably.", "kicked_mass_Da": 1.0, "depth_of_the_H_under_the_highest_atom_Å": 1.61, "bonds_to_the_rest_Å": {"H–Si": [1.47]}, "Bader_charges_e": {"the_kicked_H": -0.59, "mean_of_the_atoms_that_hold_it": {"Si": 1.83}}, "the_slab's_gap_on_these_k_points_eV": 1.8}, "frozen_removal_energy": {"about": "The energy to take the kicked atoms far away with every atom frozen, theirs and the slab's, as single points on the r²SCAN structure. The slab and the free atoms are each neutral, and each the lowest that a few starting spins led to. The other methods start from r²SCAN's electronic states, and only rVV10 has long-range dispersion. Nothing relaxes, so it's more than a desorption energy.", "eV": {"r²SCAN": 3.63, "r²SCAN+rVV10": 3.65, "PBEsol": 3.63, "RPBE": 3.41, "HSE06": 3.61}, "the_methods": "agree that it costs energy", "spread_eV": 0.24, "spread_%_of_r²SCAN's": 6.6, "moments_in_r²SCAN_μB": {"free H": 1, "the slab that is left": 1.0}}, "trials_in_r²SCAN": [{"kick_eV": 3.869, "outcome": "the H turned back", "after_fs": 39, "steps_calculated": 40, "highest_rise_Å": 2.67, "gained_by_changes_of_spin_state_eV": 0.01, "drift_of_the_total_energy_%_of_the_kick": -0.3}, {"kick_eV": 4.032, "outcome": "H leaves", "after_fs": 33, "steps_calculated": 43, "highest_rise_Å": 3.59, "kinetic_energy_along_the_normal_eV": 0.22, "binding_that_remains_eV": 0.03, "spare_eV": 0.21, "gained_by_changes_of_spin_state_eV": 0.01, "drift_of_the_total_energy_%_of_the_kick": -0.4}, {"kick_eV": 4.202, "outcome": "H leaves", "after_fs": 28, "steps_calculated": 44, "highest_rise_Å": 3.71, "kinetic_energy_along_the_normal_eV": 0.43, "binding_that_remains_eV": 0.03, "spare_eV": 0.42, "gained_by_changes_of_spin_state_eV": 0.01, "drift_of_the_total_energy_%_of_the_kick": -0.4}, {"kick_eV": 4.564, "outcome": "H leaves", "after_fs": 22, "steps_calculated": 44, "highest_rise_Å": 3.73, "kinetic_energy_along_the_normal_eV": 0.83, "binding_that_remains_eV": 0.03, "spare_eV": 0.82, "gained_by_changes_of_spin_state_eV": 0.01, "drift_of_the_total_energy_%_of_the_kick": -0.4}, {"kick_eV": 5.383, "outcome": "H leaves", "after_fs": 17, "steps_calculated": 43, "highest_rise_Å": 3.75, "kinetic_energy_along_the_normal_eV": 1.69, "binding_that_remains_eV": 0.03, "spare_eV": 1.67, "gained_by_changes_of_spin_state_eV": 0.01, "drift_of_the_total_energy_%_of_the_kick": -0.3}], "the_slowest_flight_that_left": {"about": "In r²SCAN, after the kick of 4.032 eV. The rise, the kinetic energy and the pull are along the normal, for the centre of mass of the kicked atoms with any ligands that hung on them, less any that have broken away. Their moment is that within the PAW spheres, which hold only part of it.", "columns": ["fs", "rise_Å", "kinetic_energy_eV", "the_cell's_potential_energy_eV", "pull_back_eV_per_Å", "moment_μB"], "rows": [[1.96, 0.54, 3.74, 0.28, 0.98, 0.0], [4.07, 1.07, 2.87, 1.15, 2.34, 0.0], [6.18, 1.51, 1.68, 2.31, 2.96, 0.0], [9.93, 2.02, 0.56, 3.33, 1.19, 0.3], [16.17, 2.52, 0.25, 3.64, 0.2, 0.35], [24.35, 3.06, 0.22, 3.68, -0.01, 0.37], [31.17, 3.5, 0.22, 3.69, 0.01, 0.38]], "hardest_pull_eV_per_Å": 2.96, "at_a_rise_of_Å": 1.6, "as_H_comes_clear": {"angle_from_the_normal_deg": 10, "kinetic_energy_of_its_sideways_motion_eV": 0.01, "kinetic_energy_of_the_slab_eV": 0.1, "largest_move_of_an_atom_of_the_slab_Å": 0.19}}, "least_energy_of_a_particle_that_could_give_the_kick": {"about": "By the kinematics of one elastic head-on collision, from the r²SCAN threshold. They hold only for one direct hit from behind the atom, as by an electron that has crossed a thin foil, and aren't thresholds for a plasma's ions.", "an_ion_eV": {"He": 6.15, "Ne": 21.8, "Ar": 41.1, "Kr": 84.1, "Xe": 131.0}, "an_electron_keV": 1.81}, "tests_of_the_method": {"The frozen removal energy in r²SCAN on a Γ-centred 3×3 mesh": {"eV": 3.63, "difference_eV": 0.0, "difference_%": 0.0}}, "structure": {"about": "In Å, with atoms counted from 0.", "cell": [[10.872, 0.0, 0.0], [0.0, 10.872, 0.0], [0.0, 0.0, 26.2]], "symbols": ["Si", "Si", "Si", "Si", "Si", "Si", "Si", "Si", "Si", "Si", "Si", "Si", "Si", "Si", "Si", "Si", "H", "H", "H", "H", "H", "H", "H", "H", "H", "H", "H", "H", "H", "H", "H", "H", "Si", "Si", "Si", "Si", "Si", "Si", "Si", "Si", "Si", "Si", "Si", "Si", "Si", "Si", "Si", "Si", "Si", "Si", "Si", "Si", "Br", "H", "Br", "Br", "H", "H", "H", "Br", "Si", "Si", "Si", "Si", "Si", "Si", "Si", "Si", "Si", "Si", "Si", "Si", "Si", "Si", "Si", "Si", "Si", "Si", "Si", "Si", "H", "Br", "Br", "H", "H", "H", "Br", "Br"], "positions": [[5.436, 5.436, 2.928], [8.154, 8.154, 2.928], [5.436, 0.0, 2.928], [8.154, 2.718, 2.928], [0.0, 5.436, 2.928], [2.718, 8.154, 2.928], [0.0, 0.0, 2.928], [2.718, 2.718, 2.928], [9.513, 6.795, 4.287], [1.359, 9.513, 4.287], [9.513, 1.359, 4.287], [1.359, 4.077, 4.287], [4.077, 6.795, 4.287], [6.795, 9.513, 4.287], [4.077, 1.359, 4.287], [6.795, 4.077, 4.287], [4.622, 4.638, 2.007], [6.25, 6.233, 2.007], [7.356, 7.339, 2.007], [8.951, 8.968, 2.007], [4.644, 10.056, 2.0], [6.227, 0.815, 2.0], [7.338, 1.927, 2.0], [8.969, 3.509, 2.0], [0.791, 6.251, 2.0], [10.08, 4.62, 2.0], [3.533, 8.945, 2.0], [1.903, 7.362, 2.0], [0.814, 0.798, 2.007], [10.057, 10.074, 2.007], [1.92, 1.904, 2.007], [3.515, 3.532, 2.007], [8.179, 5.412, 5.645], [0.01, 8.143, 5.653], [8.146, 0.008, 5.637], [10.846, 2.744, 5.641], [1.375, 6.789, 7.042], [4.08, 9.509, 7.091], [1.355, 1.359, 6.909], [4.066, 4.085, 6.969], [0.037, 5.445, 8.453], [2.715, 8.122, 8.467], [0.02, 0.028, 8.267], [2.68, 2.699, 8.266], [4.142, 6.715, 9.753], [6.871, 9.459, 9.753], [4.071, 1.463, 9.667], [6.681, 4.074, 9.687], [3.218, 4.935, 10.99], [5.535, 8.06, 11.11], [1.208, 1.572, 12.919], [4.93, 3.203, 10.933], [2.107, 3.134, 14.208], [3.226, 0.7, 10.601], [0.269, 7.81, 12.864], [9.613, 3.922, 12.351], [2.279, 0.611, 12.6], [1.979, -0.507, 10.639], [2.788, 5.366, 12.335], [-0.299, 0.501, 14.134], [13.614, -0.024, 5.645], [5.446, 2.708, 5.654], [13.582, -5.427, 5.637], [16.281, -2.692, 5.641], [6.811, 1.352, 7.042], [9.515, 4.073, 7.091], [6.79, -4.077, 6.909], [9.502, -1.351, 6.97], [5.474, 0.009, 8.453], [8.151, 2.686, 8.467], [5.456, -5.408, 8.267], [8.115, -2.736, 8.265], [9.578, 1.278, 9.754], [12.306, 4.024, 9.752], [9.505, -3.973, 9.667], [12.117, -1.361, 9.687], [8.655, -0.501, 10.992], [10.97, 2.625, 11.109], [6.639, -3.87, 12.921], [10.366, -2.234, 10.932], [8.661, -4.734, 10.603], [5.123, 5.949, 14.141], [15.052, -1.51, 12.351], [7.7, -4.841, 12.601], [7.416, -5.943, 10.637], [8.224, -0.069, 12.336], [7.551, -2.312, 14.204], [5.699, 2.382, 12.869]], "held_atoms": [0, 1, 2, 3, 4, 5, 6, 7, 8, 9, 10, 11, 12, 13, 14, 15, 16, 17, 18, 19, 20, 21, 22, 23, 24, 25, 26, 27, 28, 29, 30, 31], "kicked_atoms": [56], "direction_of_the_kick": [0, 0, 1], "moves_of_over_0.2_Å_by_the_end_of_the_trial_at_4.032_eV": {"H 56": [-0.14, 0.01, 3.59]}}, "run_times": ["r²SCAN relaxation in VASP (88 atoms): 302 s on 32 vCPUs (AMD EPYC).", "single point in VASP (r²SCAN), 8 runs (87 to 88 atoms): 89 to 966 s each on 32 vCPUs (AMD EPYC, Intel Xeon).", "single points of a free atom or molecule in VASP, in several spin states (r²SCAN) (1 atoms): 19 s on 16 vCPUs (Intel Xeon).", "a leg of a r²SCAN trajectory in VASP, 5 runs (88 atoms): 2,290 to 3,177 s each on 32 vCPUs (AMD EPYC).", "single points in VASP (r²SCAN, r²SCAN+rVV10, PBEsol, RPBE), 2 runs (87 to 88 atoms): 222 to 317 s each on 32 vCPUs (AMD EPYC).", "single points of a free atom or molecule in VASP, in several spin states (r²SCAN, r²SCAN+rVV10, PBEsol, RPBE) (1 atoms): 44 s on 16 vCPUs (Intel Xeon).", "r²SCAN single point in VASP, with Bader's charges by critic2 (88 atoms): 89 s on 32 vCPUs (AMD EPYC).", "single points in VASP (r²SCAN, HSE06), 2 runs (87 to 88 atoms): 629 to 1,458 s each on 32 vCPUs (AMD EPYC, Intel Xeon).", "single points of a free atom or molecule in VASP, in several spin states (r²SCAN, HSE06) (1 atoms): 64 s on 16 vCPUs (AMD EPYC)."]}